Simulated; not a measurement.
{"formula": "CrRh8", "space_group": "I4/mmm", "property": "magnetic ground state among collinear orders", "method": {"name": "r²SCAN", "program": "dft", "known_error": "On metals of V to Ni other than oxides and halides in our tests, it told rightly whether a magnet has a net moment or is an antiferromagnet in 82 of 96, made strong magnets' net moments 14% too large on average, and gave moments to 13 of 22 that have no magnetic order. Its competing phases and elements may have used one too. Put on one zero, their energies agreed within 0.13 meV per atom in nine of ten, but about one magnetic run in fifty ended in another state."}, "notes": ["The moments are spins alone, and a site's is that within a sphere whose radius is about 0.4 of its atom's shortest bond.", "A label such as Rh1 counts that element's sites, in the structure's order.", "The polarisation is averaged over about 0.1 eV.", "Moments that are too large can reverse the polarisation's sign, as they do in iron.", "r²SCAN puts the magnetic metals Cr, Fe and Co too low in energy beside many of their compounds, so one that has been made can seem unstable, most of all where that element is among its competing phases.", "In our tests r²SCAN made most magnetic metals' net moments too large, a few by over half. A weak moment can be several times too large, and even a large one may not be real."], "caution": "Some of these results are doubtful; see the notes after them.", "structure": {"cell": {"a": 8.054, "c": 3.789}, "sites": [["Cr", "2a", 0, 0, 0], ["Rh", "8h", 0.3359, 0.3359, 0], ["Rh", "8i", 0.3311, 0, 0]], "relaxed_in": "r²SCAN", "starting_structure": "a calculated one, made by putting other elements into a structure from the Materials Project or the Crystallography Open Database and relaxing it with the learned potential PET-OMat"}, "values": {"magnetic_order": "ferrimagnetic", "kind_of_order_is_decided_in_this_method": true, "net_moment_μB_per_formula_unit": 0.26, "magnetisation_T": 0.025, "site_moments_μB": {"Cr": 2.52, "Rh1": -0.32, "Rh2": -0.3}, "spin_polarisation_at_fermi_level_percent": 6, "list_of_orders": [{"order": "parallel spins on Cr", "energy_meV_per_magnetic_atom": 0}, {"order": "spins opposed in none of the Cr–Cr pairs at 3.79 Å and 1/4 at 6.00 Å", "energy_meV_per_magnetic_atom": 27}, {"order": "spins opposed in none of the Cr–Cr pairs at 3.79 Å and half at 6.00 Å", "energy_meV_per_magnetic_atom": 63}, {"order": "spins opposed in all of the Cr–Cr pairs at 3.79 Å and half at 6.00 Å", "energy_meV_per_magnetic_atom": 72}]}, "ground_state": {"method": "r²SCAN", "program": "dft", "energy_above_hull_meV_per_atom": 3}, "notes_on_the_results": {"notes": ["By their coarse meshes of k-points, the list's energies can be several meV off.", "The sites' moments are largely cancelled by an opposed spin that is spread over the other atoms and between them.", "This is the lowest state found from seven collinear starts. The list's distances and energies, per Cr, are from rougher runs with fewer k-points, on the structure relaxed from parallel spins. With the two compared states relaxed and with the full k-points, the best other state of short period whose large spins aren't parallel lies 69 meV per Cr higher. An order that turns over less often, as with two layers up and two down, lies closer to parallel spins, at +29 meV per Cr with the full k-points, but isn't counted as the best other state. The list leaves out further states, from +89 up."]}}